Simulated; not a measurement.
{"formula": "HfFeAl3", "space_group": "Pnma", "property": "relaxed structure and formation energy", "method": {"name": "r²SCAN", "program": "dft", "known_error": "On magnetic metals in our tests, it missed measured formation enthalpies by 0.08 eV per atom and volumes by 2% on average. Its competing phases and elements may have used any of our builds. Put on one zero, their energies agreed within 0.13 meV per atom in nine of ten, but about one magnetic run in fifty ended in another state."}, "notes": ["A learned potential took the relaxation's first steps, and DFT finished it. No distortion of lower symmetry was looked for, except any that an order of spins or orbitals brings, so the crystal may be unstable against one.", "The values with spin–orbit coupling rest on a further run, with no atom moved and the spins started along c. All the others leave it out.", "The hull is built from a list of measured and predicted phases of these elements, in the same method. Most of those were relaxed by a learned potential and then loosely by DFT, which in a few left the potential's cell as it was.", "In our tests the cohesive energies of 22 transition metals missed by 0.4 eV per atom on average, and a compound carries its elements' errors in proportion.", "The states at the Fermi level are averaged over about 0.1 eV.", "A label such as Al1 counts that element's sites, in the structure's order.", "The formation energy is relative to hcp Hf, ferromagnetic bcc Fe and fcc Al.", "Our list of phases has no other structure of this formula, so none was compared.", "r²SCAN puts the magnetic metals Cr, Fe and Co too low in energy beside many of their compounds, so one that has been made can seem unstable, most of all where that element is among its competing phases. In our tests, the formation energies of CoSb, Co₂P, Zr₂Co, HfCo₂, FeGe, FeSi and Cr₃Si lay about 0.1 to 0.2 eV per atom above measured ones, but those of Pt's alloys with Cr or Fe (CrPt₃, FePt, FePt₃ and Fe₃Pt) lay about as far below.", "r²SCAN can give a metal moments that are too large, or that the real one lacks, and can choose the wrong order."], "caution": "Some of these results are doubtful; see the notes after them.", "values": {"formation_energy_eV_per_atom": -0.272, "energy_above_hull_meV_per_atom": 151, "cohesive_energy_eV_per_atom": 4.63, "band_gap_eV": 0.0, "states_at_fermi_level_per_eV_per_atom": 0.41, "unenhanced_sommerfeld_coefficient_mJ_per_K2_per_mol_of_atoms": 0.98, "density_g_per_cm3": 6.5, "volume_Å3_per_atom": 16.1, "magnetic_order": "antiferromagnetic", "kind_of_order_is_decided_in_this_method": true, "net_moment_μB_per_formula_unit": 0.0, "formation_energy_with_spin_orbit_eV_per_atom": -0.272, "band_gap_with_spin_orbit_eV": 0.0, "states_at_fermi_level_with_spin_orbit_per_eV_per_atom": 0.42, "dimensions_of_bonding": 3, "is_polar": false, "nearest_neighbours_Å": {"Fe–Al": 2.36, "Hf–Fe": 2.79}, "neighbours": {"Hf": "2 Fe at 2.79 Å and 10 Al at 2.90 to 3.39 Å", "Fe": "7 Al at 2.36 to 2.49 Å and 2 Hf at 2.79 Å", "Al1": "3 Fe (1 at 2.42 and 2 at 2.49 Å), 6 Al at 2.63 to 2.90 Å and 3 Hf (2 at 2.93 and 1 at 2.96 Å) [distorted cuboctahedron]", "Al2": "2 Fe at 2.43 Å, 6 Al at 2.63 to 2.90 Å and 3 Hf (2 at 2.90 and 1 at 3.17 Å)", "Al3": "2 Fe at 2.36 and 2.42 Å (156° apart), 6 Al (2 at 2.82 and 4 at 2.90 Å) and 4 Hf (2 at 3.08, 1 at 3.09 and 1 at 3.39 Å)"}, "shortest_distances_of_other_pairs_Å": {"Hf–Hf": 3.81, "Fe–Fe": 3.86}, "lowest_mixture_of_other_formulas": [{"formula": "HfAl2", "space_group": "P6_3/mmc", "share_of_atoms": 0.48, "formation_energy_eV_per_atom": -0.512, "structure_is_from": "the Materials Project"}, {"formula": "HfFe4Al8", "space_group": "I4/mmm", "share_of_atoms": 0.26, "formation_energy_eV_per_atom": -0.354, "structure_is_from": "the Materials Project"}, {"formula": "HfFe6Al6", "space_group": "Immm", "share_of_atoms": 0.26, "formation_energy_eV_per_atom": -0.33, "structure_is_from": "the Materials Project"}], "energy_above_that_mixture_meV_per_atom": 151}, "structure": {"cell": {"a": 8.141, "b": 3.857, "c": 10.256}, "sites": [["Hf", "4c", 0.2016, 0.25, 0.0098], ["Fe", "4c", 0.1359, 0.25, 0.3612], ["Al", "4c", 0.0447, 0.25, 0.5857], ["Al", "4c", 0.335, 0.25, 0.7189], ["Al", "4c", 0.4131, 0.25, 0.2944]], "relaxed_in": "r²SCAN", "before_relaxation": {"source": "a calculated one from the Alexandria database", "space_group": "Pnma", "cell": {"a": 8.15, "b": 3.863, "c": 10.232}, "sites": [["Hf", "4c", 0.2065, 0.25, 0.0093], ["Fe", "4c", 0.1355, 0.25, 0.3606], ["Al", "4c", 0.045, 0.25, 0.5855], ["Al", "4c", 0.3351, 0.25, 0.7195], ["Al", "4c", 0.4136, 0.25, 0.2949]]}}, "notes_on_the_results": {"notes": ["In its magnetic order, a distortion strains the crystal by up to 0.2%, which is averaged out in the structure that is given."]}, "run_times": {"relaxation_and_ground_state": ["The learned potential PET-OMat, first guess at the structure, which DFT may not use (20 atoms): 13 s on 4 vCPUs (AMD EPYC).", "r²SCAN single point, 2 runs (20 atoms): 19 s (144 k-points, light settings) and 36 s (36 k-points, spin-polarised) on 4 vCPUs (Intel Xeon).", "r²SCAN single point, 25 runs (spin-polarised): from 15 s (20 atoms, 120 k-points, light settings) to 75 s (40 atoms, 144 k-points) on 16 vCPUs, summing to 16 min.", "r²SCAN relaxation, 4 runs (spin-polarised, 6 steps): from 48 s (20 atoms, 120 k-points) to 2.1 min (40 atoms, 72 k-points) on 16 vCPUs (Intel Xeon), summing to 5.5 min.", "r²SCAN single point with band energies (40 atoms, 144 k-points, bands at 127 k-points, spin-polarised): 4.3 min on 16 vCPUs (Intel Xeon).", "r²SCAN single point with density of states (40 atoms, 36 k-points, 288-point k-mesh for the density of states, spin-polarised): 1.8 min on 16 vCPUs (Intel Xeon).", "r²SCAN+SOC single point with density of states (40 atoms, 36 k-points, 288-point k-mesh for the density of states): 6.7 min on 16 vCPUs (Intel Xeon).", "Together these used 9.2 vCPU-hours."]}}